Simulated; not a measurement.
{"formula": "Sr3Pt7Ag2", "space_group": "R-3m", "property": "optical response and colour of a metal", "method": {"name": "r²SCAN", "program": "dft", "known_error": "In our tests on 21 metals, its reflectance near 633 nm missed the measured one by 4 percentage points in the median, but by 19 to 28 in copper, TiN and AuAl₂, and in an earlier test by 38 in VN."}, "notes": ["The spectrum is that of independent particles, without local fields or spin–orbit coupling. The free electrons' damping isn't calculated, but taken as 0.1 eV. The transitions between bands are smeared by 0.1 eV, and their lifetimes, which would smooth peaks and dips, are left out.", "A reflectance is a flat surface's at normal incidence, and the colour is that of its mirror reflection in daylight. They and ε are means over polarisations. The film is free-standing and has that mean ε, and the sunlight is AM1.5G. The sphere is far smaller than the wavelength, and a value for a range is a mean over photon energy.", "The lowest plasmon is taken as the first energy at which ε₁ rises through zero with an ε₂ under 2, or under 5 if that zero is sharp."], "structure": {"cell": {"a": 5.51, "c": 27.013}, "sites": [["Sr", "3a", 0, 0, 0], ["Sr", "6c", 0, 0, 0.1408], ["Pt", "3b", 0, 0, 0.5], ["Pt", "18h", 0.1655, 0.8345, 0.2487], ["Ag", "6c", 0, 0, 0.3332]], "relaxed_in": "r²SCAN", "starting_structure": "a calculated one from the Alexandria database"}, "values": {"unscreened_plasma_energy_of_free_electrons_eV": 3.35, "least_unscreened_plasma_energy_over_polarisations_eV": 2.56, "polarisation_of_plasmon_and_onset": "across c", "lowest_plasmon_eV": null, "interband_onset_eV": null, "reflectance_percent": {"450 nm": 53, "550 nm": 60, "633 nm": 63, "650 nm": 64}, "permittivity_at_633_nm": {"ε1": -7.8, "ε2": 23}, "interband_ε2": {"0.5 eV": 43, "0.75 eV": 24, "1 eV": 27, "1.25 eV": 34, "1.5 eV": 32, "2 eV": 22, "3 eV": 10, "5 eV": 5.0}, "plasmonic_quality_−ε1/ε2_at_633_nm": 0.33, "colour_CIELAB": {"L*": 82, "a*": 1, "b*": 6, "C*": 6}, "sunlight_absorbed_by_an_opaque_piece_percent": 41, "daylight_through_a_10_nm_film_percent": 24, "width_of_hyperbolic_range_eV": 0.0, "absorption_of_a_small_sphere_in_water_um2_per_um3": {"400 to 700 nm": 19, "700 to 1350 nm": 4.1}, "mean_interband_ε2_from_800_to_2500_nm": 30}, "ground_state": {"method": "r²SCAN", "program": "dft", "energy_above_hull_meV_per_atom": 13, "magnetic_order": "none"}, "notes_on_the_results": {"notes": ["The free electrons' plasma energy is 3.35 eV (3.7 across c and 2.6 along c). The plasmon is given for light polarised across c, where the crystal conducts best. That polarisation's ε₁ first rises through zero at 0.88 eV, but with an ε₂ of 23 that is too damped to count as a plasmon. That polarisation has no plasmon up to 24 eV.", "Up to 8 eV, the mean ε₂ of the transitions between bands has a local peak of 34 at 1.4 eV. For light polarised across c, the ε₂ of the transitions between bands is already over 1 at 0.3 eV, the lowest energy that is looked at, so no onset is given.", "At 633 nm, depending on the polarisation, it reflects 62% across c and 65% along c, a contrast of 4 points by the unrounded values.", "The absorption of a small sphere of it in water has no strong, clear peak between 0.5 and 5 eV, but rises to 77 μm² per μm³ by 5 eV. The sphere's plasmon needs ε₁ near −3.5 and a small ε₂.", "From 6.06 eV to 7.11 eV, ε₁ is negative for one polarisation and positive for another, and that is the widest of several such stretches. But to count as hyperbolic it has to be larger in size than ε₂ in both, and no such range is 0.05 eV wide. Within that stretch it comes nearest at 6.88 eV, where ε is 0.60 + 4.1i across c and −0.40 + 3.3i along c."]}, "run_times": {"this_property": ["r²SCAN single point with independent-particle optics (12 atoms, 256 k-points, 217 bands, k·p interpolation between the k-points): 2.5 min on 4 vCPUs (AMD EPYC)."]}}